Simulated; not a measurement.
{"formula": "YSc4Zn5", "space_group": "P4/mmm", "property": "plasma frequency and Fermi velocity", "method": {"name": "r²SCAN", "program": "The DFT code and BoltzTraP2 26.3.1", "known_error": "In our tests on 28 metals, its plasma frequencies missed the measured ones by 13% in the median and were mostly too high, most of all in the magnets Fe and FeSn, at 1.7 and 2.6 times the measured."}, "notes": ["BoltzTraP2 interpolated the bands from 720 irreducible k-points. The sums over the Fermi surface are at 300 K, without spin–orbit coupling. The plasma frequency is Drude's, unscreened. All electrons are taken to have one mean free path λ, which isn't calculated. Correlations that make electrons heavier are left out."], "structure": {"cell": {"a": 3.378, "c": 16.885}, "sites": [["Y", "1a", 0, 0, 0], ["Sc", "2g", 0, 0, 0.2082], ["Sc", "2g", 0, 0, 0.4027], ["Zn", "1d", 0.5, 0.5, 0.5], ["Zn", "2h", 0.5, 0.5, 0.1147], ["Zn", "2h", 0.5, 0.5, 0.3048]], "relaxed_in": "r²SCAN", "starting_structure": "a calculated one from the Alexandria database"}, "values": {"plasma_frequency_eV": 4.05, "rms_fermi_velocity_1e5_m_per_s": 3.98, "resistivity_times_mean_free_path_1e-16_ohm_m2": 12.9, "lowest_plasma_frequency_eV": 3.27, "highest_plasma_frequency_eV": 4.38, "resistivity_times_mean_free_path_along_best_axis_1e-16_ohm_m2": 11.3, "resistivity_times_mean_free_path_along_worst_axis_1e-16_ohm_m2": 18.4}, "ground_state": {"method": "r²SCAN", "program": "dft", "energy_above_hull_meV_per_atom": 7, "magnetic_order": "none"}, "notes_on_the_results": {"notes": ["The plasma frequency is 4.38 eV in the ab plane and 3.27 along c, with a root mean square of 4.05. On their own k-mesh, these sums have 0.76 states per eV and atom at the Fermi level.", "The resistivity times λ is 11.3 × 10⁻¹⁶ Ω m² in the ab plane and 18.4 along c, with a harmonic mean of 12.9."]}, "run_times": {"this_property": ["r²SCAN single point with band energies (10 atoms, 256 k-points, bands at 56 k-points): 17 s on 4 vCPUs (AMD EPYC).", "r²SCAN single point with band energies, 6 runs (10 atoms, 256 k-points): from 8 s (bands at 128 k-points) to 18 s (bands at 720 k-points) on 16 vCPUs (AMD EPYC), summing to 77 s.", "BoltzTraP2, band interpolation and Boltzmann transport, 4 runs (10 atoms, 9 bands): from 7 s (128 irreducible k-points) to 10 s (56 irreducible k-points) on 4 vCPUs (AMD EPYC), summing to 33 s.", "Together these used 24 vCPU-minutes."]}}